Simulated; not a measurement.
{"formula": "Ni15PdAl4", "space_group": "P4/mmm", "property": "orbital make-up of the electronic states", "method": {"name": "r²SCAN, with Löwdin's projections of the states", "program": "our DFT code", "known_error": "In our tests on 61 crystals, our DFT code and VASP agreed within 0.05 eV on a centre and 1 point on a share nine times in ten, but another choice of orbitals often changes a share by 10 to 60% of itself, and typically moves a centre by 0.1 eV, or by 0.3 for an early metal's d and 0.7 for a metal's p."}, "notes": ["Our DFT code projects the states on free atoms' orbitals, made orthogonal by Löwdin's method, and our own script averages over energy, so counts and shares are approximate.", "A shell's centre is the mean energy of the middle 80% of its filled states, over all its element's atoms, and its marks are the means around their 10% and 90% points. Its count includes its share of the bonds, so a formally empty shell has one too.", "Energies are from the Fermi level, and states are counted down to −12 eV, or −17 for Al 3p. A shell may have gaps between its marks, so its centre is a mean and needn't be a level. Weight in a distant band can pull a mark far out, and the centre too.", "Densities of states are of both spins, and are converged to about 5%, except beside narrow peaks and in dips. Those at the Fermi level are averaged over about 0.1 eV, so beside a steep edge they take in its tail.", "The rest of the states lies in shells that aren't named, such as most elements' outer s, or in no orbital, as between the atoms. Most metals' empty p shells aren't projected on, so their neighbours' counts and shares take in part of that weight.", "The remaining notes are on the crystal's structure and ground state.", "r²SCAN can give a metal moments that are too large, or that the real one lacks, and can choose the wrong order."], "structure": {"cell": {"a": 3.547, "c": 17.68}, "sites": [["Ni", "1a", 0, 0, 0], ["Ni", "2e", 0, 0.5, 0.5], ["Ni", "2g", 0, 0, 0.2028], ["Ni", "2g", 0, 0, 0.4009], ["Ni", "4i", 0, 0.5, 0.1043], ["Ni", "4i", 0, 0.5, 0.3019], ["Pd", "1c", 0.5, 0.5, 0], ["Al", "2h", 0.5, 0.5, 0.2035], ["Al", "2h", 0.5, 0.5, 0.4013]], "relaxed_in": "r²SCAN", "starting_structure": "a calculated one from the Alexandria database"}, "values": {"filled_shells": {"Ni 3d": {"electrons_per_atom": 8.8, "centre_eV": -2.07, "lower_mark_eV": -3.9, "upper_mark_eV": -0.7}, "Pd 4d": {"electrons_per_atom": 9.3, "centre_eV": -3.66, "lower_mark_eV": -5.3, "upper_mark_eV": -0.9}, "Al 3p": {"electrons_per_atom": 2.4, "centre_eV": -4.36, "lower_mark_eV": -7.4, "upper_mark_eV": -1.7}}, "states_at_the_fermi_level_per_eV_per_atom": 0.63, "mean_states_per_eV_per_atom_in_ranges_from_the_fermi_level": {"−1.5 to 0 eV": 1.82, "−0.3 to 0 eV": 0.74, "0 to 0.3 eV": 0.77, "0 to 1.5 eV": 0.47}, "shares_at_the_fermi_level_percent": {"Ni 3d": 79, "Pd 4d": 5, "Al 3p": 5, "the rest": 11}, "states_at_the_fermi_level_per_eV_per_atom_of_its_element": {"Ni 3d": 0.66, "Pd 4d": 0.66, "Al 3p": 0.14}}, "ground_state": {"method": "r²SCAN", "program": "our DFT code", "energy_above_hull_meV_per_atom": 39, "magnetic_order": "ferromagnetic"}, "notes_on_the_results": {"notes": ["Within 1.5 eV of the Fermi level the density of states, per eV and atom and averaged over about 0.1 eV, is highest (2.85) at −1.30 eV. It stays above half of that from −2.88 to −0.58 eV, which reaches beyond those 1.5 eV. Within 1.5 eV of the Fermi level it is lowest (0.29) at +1.00 eV."]}, "run_times": {"this_property": ["Our DFT code, r²SCAN single point with density of states (20 atoms, 300 k-points, 1,444-point k-mesh for the density of states, spin-polarised): 2.4 min on 16 vCPUs (Intel Xeon)."]}}